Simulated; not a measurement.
{"formula": "Ba3Ga2SnO8", "space_group": "P-3m1", "property": "effective masses", "method": {"name": "r²SCAN without spin–orbit coupling or phonons, as the bare bands' conductivity masses, averaged over each edge's carriers at 300 K", "program": "The DFT code and BoltzTraP2 26.3.1", "known_error": "We have no test on bands as narrow as its holes', whose masses depend strongly on the functional, and whose real carriers often hop as small polarons, while in our tests the electrons' masses of 12 semiconductors were 8% off HSE06's."}, "notes": ["A carrier's mass is the harmonic mean over directions.", "The distance to the next band is the least at one k-point, among the states within 0.1 eV of the edge.", "The remaining notes are on the crystal's structure and ground state.", "The gap in r²SCAN is typically 20 to 30% too narrow, by our tests."], "structure": {"cell": {"a": 5.79, "c": 7.445}, "sites": [["Ba", "1a", 0, 0, 0], ["Ba", "2d", "1/3", "2/3", 0.3334], ["Ga", "2d", "1/3", "2/3", 0.7732], ["Sn", "1b", 0, 0, 0.5], ["O", "2d", "1/3", "2/3", 0.0101], ["O", "6i", 0.1638, 0.8362, 0.6682]], "relaxed_in": "r²SCAN", "starting_structure": "a calculated one from the Alexandria database"}, "values": {"electron_mass_mₑ": 0.39, "electron_masses_by_direction_mₑ": {"in the ab plane": 0.35, "along c": 0.54}, "electron_density_of_states_mass_mₑ": 0.39, "effective_density_of_conduction_states_at_300_K_per_cm3": 6.2e+18, "conduction_bottom_at": "Γ", "distance_to_the_next_conduction_band_eV": 2.25, "hole_mass_mₑ": 8.1, "hole_masses_by_direction_mₑ": {"in the ab plane": 7.7, "along c": 9.2}, "hole_density_of_states_mass_mₑ": 12, "effective_density_of_valence_states_at_300_K_per_cm3": 9.9e+20, "valence_top_at": "K", "distance_to_the_next_valence_band_eV": 0.0}, "ground_state": {"method": "r²SCAN", "program": "dft", "energy_above_hull_meV_per_atom": 66, "magnetic_order": "none"}, "run_times": {"this_property": ["r²SCAN single point with band energies, 2 runs (14 atoms, 48 k-points): 10 s (bands at 38 k-points) and 12 s (bands at 42 k-points) on 4 vCPUs (AMD EPYC).", "r²SCAN single point with band energies, 4 runs (14 atoms, 48 k-points): from 7 s (bands at 136 k-points) to 15 s (bands at 320 k-points) on 16 vCPUs (AMD EPYC), summing to 38 s.", "BoltzTraP2, band interpolation and Boltzmann transport (14 atoms, 4 bands, 389 irreducible k-points): 17 s on 4 vCPUs (AMD EPYC).", "Together these used 13 vCPU-minutes."]}}